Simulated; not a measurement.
{"formula": "CrGeTe3", "space_group": "R-3", "property": "surface energy and band edges", "of": {"face": "(0 0 0 1)", "termination": "3 Te, with Ge at 0.53 Å beneath it as cut"}, "method": {"name": "r²SCAN+rVV10 on a slab, with HSE06 for the band edges that are marked so", "program": "dft", "known_error": "Magnets with a gap are untested, and on ten faces of other crystals ionisation energies were on average 0.8 eV too low in r²SCAN and 0.4 eV off in HSE06, and up to 1.7 and 1.1 too low."}, "notes": ["Those differ slightly, which adds to the error of any difference between the runs, and can by itself fail a check.", "The slab was started in the crystal's magnetic order, and no other was tried at the face.", "Layers, chains or molecules can stay where the learned potential left them, with forces under the limit, so the outer atoms' moves are unsure.", "The moments are sizes, for each element's outermost atoms, however deep those lie. Each is within a sphere whose radius is about 0.4 of its atom's shortest bond, so a change in that bond at the face changes the value by that alone.", "The cut breaks no bond between nearest neighbours.", "The slab's atoms weren't shaken in DFT, so any distortion that orders the orbitals at the face may have been missed. In our tests with a U on six faces whose ions have a choice of orbitals, shaking lowered two surface energies, by 12 and 23%.", "The slab is bare and stoichiometric. A learned potential (PET-OMat) chose its cut and starting positions, from which r²SCAN+rVV10 relaxed it, with its middle held. A reconstruction may have been missed.", "The remaining notes are on the crystal's structure and ground state.", "Without a U, the gap in r²SCAN+rVV10 of a compound with moments on an open d shell can be several times too narrow.", "With spin–orbit coupling a gap in r²SCAN+rVV10 is usually too narrow, so it needn't be nearer the real one than the gap without.", "r²SCAN+rVV10 can choose the wrong magnetic order, or give one to a crystal that really has none."], "values": {"surface_energy_J_per_m2": 0.16, "cleavage_energy_meV_per_A2": 19.5, "ionisation_energy_eV": 5.27, "electron_affinity_eV": 4.67, "ionisation_energy_hse06_eV": 5.38, "electron_affinity_hse06_eV": 4.55, "gap_at_face_eV": 0.59, "tensile_surface_stress_averaged_over_directions_N_per_m": 0.1, "outer_atoms_move_out_from_slab_middle_A": {"Te": 0.02}, "moment_within_spheres_of_topmost_atoms_μB": {"Cr": 3.2}, "their_moment_within_spheres_in_the_crystal_μB": {"Cr": 3.2}}, "structure": {"cell": {"a": 6.875, "c": 20.768}, "sites": [["Cr", "6c", 0, 0, 0.1658], ["Ge", "6c", 0, 0, 0.4427], ["Te", "18f", -0.0029, 0.3671, 0.583]], "relaxed_in": "r²SCAN+rVV10", "starting_structure": "a measured one from the Crystallography Open Database", "slab": {"atoms": 30, "thickness_A": 20.8, "surface_cell": {"a": 6.87, "b": 6.87, "gamma": 120.0}}}, "ground_state": {"method": "r²SCAN+rVV10", "program": "dft", "energy_above_hull_meV_per_atom": 0, "magnetic_order": "ferromagnetic"}, "notes_on_the_results": {"notes": ["The values leave out spin–orbit coupling, which takes the crystal's gap from 0.59 to 0.36 eV, and can move both band edges."]}, "run_times": {"this_property": ["The learned potential PET-OMat, first guess at the structure, which DFT may not use (10 atoms): 8 s on 4 vCPUs (Intel Xeon).", "The learned potential PET-OMat, screening and relaxations of candidate slabs (at most 96 atoms, 13 faces): 4.2 min on 16 vCPUs (AMD EPYC).", "r²SCAN+rVV10 relaxation in a fixed cell, 2 runs (16 k-points, spin-polarised, cell with vacuum): 15 s (20 atoms, 4 steps) and 24 s (30 atoms, 2 steps) on 16 vCPUs (AMD EPYC).", "r²SCAN+rVV10 single point, 3 runs (spin-polarised): from 10 s (10 atoms, 5×5×5 k-mesh) to 27 s (30 atoms, 25 k-points, cell with vacuum) on 16 vCPUs (AMD EPYC), summing to 54 s.", "r²SCAN+rVV10 single point (20 atoms, 9 k-points, spin-polarised, cell with vacuum): 30 s on 4 vCPUs (AMD EPYC).", "r²SCAN+rVV10 single point with band energies (30 atoms, 25 k-points, bands at 8 k-points, spin-polarised, cell with vacuum): 37 s on 16 vCPUs (AMD EPYC).", "r²SCAN+rVV10 single point with band energies, 2 runs (10 atoms, bands at 1 k-point, spin-polarised): 13 s (25 k-points) and 17 s (81 k-points) on 4 vCPUs (AMD EPYC).", "HSE06 single point with band energies (10 atoms, 25 k-points, bands at 6 k-points, spin-polarised): 54 s on 16 vCPUs (AMD EPYC).", "PBEsol+U single point, 6 runs (10 atoms, 16 k-points, spin-polarised): 5 to 16 s each on 4 vCPUs, summing to 63 s.", "PBEsol+U search for the lowest filling of the orbitals (10 atoms, 16 k-points, spin-polarised, light settings): 1.7 min on 4 vCPUs (AMD EPYC).", "HSE06 single point with band energies (10 atoms, 25 k-points, bands at 6 k-points, spin-polarised): 3.1 min on 16 vCPUs (AMD EPYC).", "HSE06 single point (20 atoms, 9 k-points, spin-polarised, cell with vacuum): 20 min on 16 vCPUs (AMD EPYC).", "Together these used 8.4 vCPU-hours."]}}